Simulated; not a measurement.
{"formula": "Ni3Cu", "space_group": "P-6m2", "property": "magnetocrystalline anisotropy and orbital moments", "method": {"name": "r²SCAN with spin–orbit coupling, in the projected form, by second variation, summed by tetrahedra", "program": "dft", "known_error": "On 20 ferromagnetic metals in our tests, given their measured structures and orders, it had the measured easy direction for 16 and the anisotropy constant within a factor of two for 10, but another order can reverse its sign. r²SCAN has no unique form for spins that can tilt. On 60 random magnets with small cells, in the DFT code but with smearing, older PAW data and coarser k-meshes, the spin–orbit part in its multicollinear form, which we trust less, differed from the projected form's by a median of 21%, and had the other sign for 6. In the projected form, second variation came within 10% of self-consistent runs for 56 of the 58 of those that had both."}, "notes": ["These values belong to the calculated collinear order, which may well not be the real one, and another order would have others.", "The anisotropy is for 0 K, and includes the dipolar energy. We haven't tested the orbital moments against measurements.", "An element's sites are numbered as they come in the structure.", "The remaining notes are on the crystal's structure and ground state.", "r²SCAN can give a metal moments that are too large, or that the real one lacks, and can choose the wrong order."], "caution": "Some of these results are doubtful; see the notes after them.", "structure": {"cell": {"a": 2.47, "c": 8.147}, "sites": [["Ni", "1a", 0, 0, 0], ["Ni", "2h", "1/3", "2/3", 0.2455], ["Cu", "1f", "2/3", "1/3", 0.5]], "relaxed_in": "r²SCAN", "starting_structure": "a calculated one from the Alexandria database"}, "values": {"anisotropy_constant_MJ_per_m3": 0.16, "anisotropy_energy_meV_per_magnetic_atom": 0.014, "easy_axis": "c", "direction_is_clear_of_the_k_point_error": false, "spin_magnetisation_T": 0.53, "orbital_moments_μB": {"spins along c": {"Ni1": 0.042, "Ni2": 0.057, "Cu": 0.002}, "spins along a": {"Ni1": 0.049, "Ni2": 0.052, "Cu": 0.0}}}, "ground_state": {"method": "r²SCAN", "program": "dft", "energy_above_hull_meV_per_atom": 37, "magnetic_order": "ferromagnetic", "kind_of_order_is_decided_in_this_method": false}, "notes_on_the_results": {"notes": ["Spin–orbit coupling is added to the collinear state by second variation. In r²SCAN the spin moments within atomic spheres are Ni1 0.77, Ni2 0.70 μB.", "The easy axis comes out as c. Spins at right angles to it, along a, cost 0.0142 meV per magnetic atom more, so K = 0.159 MJ/m³, to within about 0.128 from the k-points and how they are summed. K is too near its error, so which direction is easier isn't settled.", "In meV per magnetic atom, the energy along a less that along c is made of +0.0057 from spin–orbit coupling in second variation with smearing, +0.0122 from removing the smearing and −0.0037 from the dipolar fields between the atoms (without a sample's shape). Half the change in each element's spin–orbit energy is Ni −0.0029, Cu +0.0066. That splits what two elements cause together equally between them, and would add up to the first part if second order were exact. Here the shares add up to +0.0038, which is far from it, so they are at best a rough guide to which element causes the anisotropy.", "Orbital moments are means over a site's atoms, projected on orthogonalised (Löwdin) atomic orbitals, in second variation, and positive where parallel to the atom's spin.", "The anisotropy field 2|K|/M would be 0.76 T and the hardness 0.85, but no field, magnetic hardness or energy product is given as a value, since K's sign isn't settled.", "The dipolar part is summed over the spin density of the run without spin–orbit coupling. It leaves out each atom's field on itself, taking an atom to be all the points that lie nearest to it. With touching spheres as the atoms, it would be −0.0036 meV per magnetic atom, in place of −0.0037.", "In its projected form, r²SCAN sees the spin density only along the direction that is being tested, so a tilt of the spins away from that direction has no exchange field.", "The finest k-mesh has 30,375 points. The directions' energies are summed on it by tetrahedra, which have no smearing but converge more slowly with the k-mesh. The density, the spin and orbital moments and the elements' shares have a Gaussian smearing of 0.1 eV. The PAW data and the cutoff, of 528 eV, are the defaults of the DFT code.", "The remaining notes are on the crystal's structure and ground state.", "Another structure of this formula, one from Alexandria in space group R-3m, lies 11 meV per atom below the crystal.", "The magnetic order is undecided, since the lowest states are too close to rank with confidence."]}, "run_times": {"this_property": ["r²SCAN single point (4 atoms, 1,125 k-points, spin-polarised): 12 s on 4 vCPUs (Intel Xeon).", "NumPy and SciPy, dipolar sum over the spin density: 1 s on 4 vCPUs (Intel Xeon).", "r²SCAN single point with force-theorem magnetic anisotropy, continued from the converged state, 2 runs (4 atoms, 1,125 k-points, spin-polarised): 75 s (9,000-point k-mesh for the non-self-consistent bands) and 2.1 min (30,375-point k-mesh for the non-self-consistent bands) on 4 vCPUs (Intel Xeon).", "Together these used 14 vCPU-minutes."]}}